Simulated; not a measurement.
{"formula": "Bi4V2O11", "space_group": "P-1", "property": "effective masses", "method": {"name": "r²SCAN without spin–orbit coupling or phonons, as the bare bands' conductivity masses, averaged over each edge's carriers at 300 K", "program": "The DFT code and BoltzTraP2 26.3.1", "known_error": "In our tests against HSE06 with spin–orbit coupling, r²SCAN's mean masses were 8% off for the electrons of 12 semiconductors and 13% off for the holes of nine, which were mostly too light."}, "notes": ["A carrier's mass is the harmonic mean over directions.", "The distance to the next band is the least at one k-point, among the states within 0.1 eV of the edge.", "Spin–orbit coupling on its heavy atoms can change the masses markedly.", "Coordinates of k are in the reciprocal axes of the conventional cell."], "caution": "The crystal's structure or ground state is in some doubt; see the notes after the results.", "values": {"electron_mass_mₑ": 1.3, "electron_masses_by_direction_mₑ": {"at 16° from the normal to the bc plane": 1.1, "at 9° from [01−1]": 1.4, "at 20° from [111]": 1.5}, "electron_density_of_states_mass_mₑ": 1.4, "effective_density_of_conduction_states_at_300_K_per_cm3": 4.1e+19, "conduction_bottom_at": "zone-boundary point k = (0.5, 0, 0)", "distance_to_the_next_conduction_band_eV": 0.41, "hole_mass_mₑ": 2.5, "hole_masses_by_direction_mₑ": {"at 15° from the normal to the ab plane": 1.2, "at 17° from [110]": 3.3, "at 22° from [1−10]": 9.5}, "hole_density_of_states_mass_mₑ": 4.0, "effective_density_of_valence_states_at_300_K_per_cm3": 2e+20, "valence_top_at": "zone-boundary point k = (0.5, 0, 0)", "distance_to_the_next_valence_band_eV": 0.14}, "structure": {"cell": {"a": 5.675, "b": 5.665, "c": 8.167, "alpha": 72.41, "beta": 86.84, "gamma": 85.68}, "sites": [["Bi", "2i", 0.2508, 0.4685, 0.6642], ["Bi", "2i", 0.2617, 0.085, 0.346], ["V", "2i", 0.2283, 0.7528, 0.0264], ["O", "1a", 0, 0, 0], ["O", "2i", 0.0168, 0.7629, 0.4939], ["O", "2i", 0.1142, 0.4876, 0.1516], ["O", "2i", 0.3386, 0.7291, 0.8324], ["O", "2i", 0.4376, 0.8053, 0.1438], ["O", "2i", 0.4877, 0.2574, 0.4879]], "relaxed_in": "r²SCAN", "starting_structure": "a calculated one from the Alexandria database"}, "ground_state": {"method": "r²SCAN", "program": "dft", "energy_above_hull_meV_per_atom": 11, "magnetic_order": "none"}, "notes_on_the_results": {"notes": ["The remaining notes are on the crystal's structure and ground state.", "Such an estimate is often off by about 10 meV per atom. The estimate rests on a structure that a learned potential relaxed, and DFT didn't.", "Another structure of this formula, one from the Materials Project in space group P2_1/c, lies 5 meV per atom below the crystal.", "Without spin–orbit coupling, a wide gap in r²SCAN of an oxide of Bi is typically within about 10% of the measured edge of absorption."]}, "run_times": {"this_property": ["r²SCAN single point with band energies, 5 runs (17 atoms, 48 k-points): from 12 s (bands at 114 k-points) to 16 s (bands at 320 k-points) on 16 vCPUs (AMD EPYC), summing to 70 s.", "BoltzTraP2, band interpolation and Boltzmann transport (17 atoms, 6 bands, 645 irreducible k-points): 10 s on 4 vCPUs (AMD EPYC).", "Together these used 19 vCPU-minutes."]}}